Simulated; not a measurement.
{"formula": "InAl7N8", "space_group": "Cm", "property": "point defect", "of": {"defect": "O on N's site", "site": ["N", "4b", 0.0273, 0.2674, 0.1858]}, "method": {"name": "HSE06 supercell at one k-point, with the atoms relaxed from where r²SCAN left them after a search in PBEsol, and corrected for its size, with r²SCAN's changes of energy in a larger supercell of 128 atoms", "program": "VASP 6.6.1, with our DFT code for the band gap and the permittivities, and pydefect 0.10.1 for the correction", "known_error": "Twenty donors' levels were 0.13 eV from measured ones on average, but the eight deeper than 0.1 eV were 0.3 off and the worst 1.2; those tests had no larger supercell and no relaxation in the hybrid."}, "notes": ["Only the nearest neighbours are listed, so longer bonds may be left out. An element's sites are numbered in the order in which the structure lists them.", "The remaining notes are on the crystal's structure and ground state.", "The gap in r²SCAN is typically 20 to 30% too narrow, by our tests."], "caution": "Some of these results are doubtful; see the notes after them.", "structure": {"cell": {"a": 10.17, "b": 6.314, "c": 7.463, "beta": 132.77}, "sites": [["In", "2a", 0, 0, 0], ["Al", "2a", 0.0872, 0, 0.6678], ["Al", "2a", 0.5007, 0, 0.0077], ["Al", "2a", 0.5767, 0, 0.6676], ["Al", "4b", 0.2497, 0.2528, 0.5039], ["Al", "4b", 0.3372, 0.2498, 0.1753], ["N", "2a", 0.2086, 0, 0.0022], ["N", "2a", 0.277, 0, 0.6696], ["N", "2a", 0.6919, 0, 0.0059], ["N", "2a", 0.7505, 0, 0.6437], ["N", "4b", 0.0273, 0.2674, 0.1858], ["N", "4b", 0.4389, 0.2528, 0.5055]], "relaxed_in": "r²SCAN", "starting_structure": "an ordered model of a disordered alloy, made by putting other elements into a structure from the Materials Project or the Crystallography Open Database and relaxing it with the learned potential PET-OMat"}, "values": {"host_band_gap_eV": 4.55, "stable_charges": null, "transition_levels": [{"charges": "+1/0", "above_valence_band_eV": null, "below_conduction_band_eV": null}, {"charges": "0/-1", "above_valence_band_eV": null, "below_conduction_band_eV": null}]}, "ground_state": {"method": "r²SCAN", "program": "our DFT code", "energy_above_hull_meV_per_atom": 46, "magnetic_order": "none"}, "notes_on_the_results": {"notes": ["Charges from +1 to −1 were calculated, in a supercell of 64 atoms whose images lie 9.8 Å apart. There, at one mean-value k-point, away from Γ, VASP relaxed 37 defect structures with PBEsol, and then, with r²SCAN, the best at each charge that the defect held. A relaxation stops, often at its first step in the second functional, once it is predicted to gain under 4 meV more in the first or 8 meV in the second, and that gain is counted. One that runs out of steps may have up to 50 meV left. The size correction (after Kumagai and Oba) uses a static permittivity of 8.2 to 9.5 by axis. Each of three sites of N had its own search through the charges. The numbers here are for the site N5, on which the defect costs least in r²SCAN, to within 0.05 eV, at a charge of 0. Of the six sites that N has, only three were calculated.", "VASP then relaxed the perfect cell and four of the defect's structures in HSE06, on the same lattice. The perfect cell's atoms moved by up to 0.01 Å, which gained 0.01 eV, and the defect's structures were given the same moves beforehand. The valence-band top is the perfect cell's highest level, moved by r²SCAN's step from its k-point to the true top. The gap of 4.55 eV is HSE06's by our DFT code on r²SCAN's structure, plus the 0.02 eV by which relaxing widened it at the cell's k-point.", "With r²SCAN, VASP also relaxed the states that are stable or nearly so in a larger supercell, of 128 atoms whose images lie 12.0 Å apart, and corrected them likewise. That changed their energies by +0.03 eV at +1, −0.02 eV at 0 and +0.05 eV at −1. HSE06 wasn't run in that cell, and its energies at those charges are given the same changes.", "As the Fermi level rises through the gap, the defect's charge seems to go from +1 to 0, then −1. (+1/0) isn't settled: at a charge of 0, the study in r²SCAN, with self-interaction taken out, traps its electron, and the hybrid binds it less than that study does, and by under 0.6 eV if at all, starting from a structure from that study. Whatever that state's energy, the charges +1 and −1 cross 4.27 eV above the valence-band top and 0.28 eV below the conduction-band bottom, so the donor level is at least that deep. (0/−1) isn't settled: at a charge of 0, the study in r²SCAN, with self-interaction taken out, traps its electron, and the hybrid binds it less than that study does, and by under 0.6 eV if at all, starting from a structure from that study. The charge of −1 may not be stable at all, since the state at a charge of 0 may lie lower.", "Counting from the valence-band top, the study from r²SCAN's energies, in HSE06's gap of 4.53 eV on r²SCAN's structure, has (+1/0) at 3.80 eV. That study's energy at a charge of 0 isn't plain r²SCAN's, whose self-interaction tends to spread a carrier. The trapped electron's energy is taken from its orbital, as calculated in the same structure without that carrier. Not all of that study's levels are settled.", "At a charge of +1, it has 3 Al at 1.90 to 1.93 Å and 1 In at 2.16 Å, where N had 3 Al at 1.87 Å and 1 In at 2.07 Å. At a charge of −1, it has 3 Al at 1.76 to 1.94 Å, where N had 3 Al at 1.87 Å and 1 In at 2.07 Å, and lies 0.6 Å off the site.", "The defect's own relaxation in HSE06 gained 0.00 eV at +1 and 0.01 eV at −1. With self-interaction taken out, the study in r²SCAN traps an electron 0.73 eV from the conduction-band bottom, at a charge of 0. Methods can differ by half an eV or more on such a carrier, even on one structure.", "The levels on the other sites are only for information, and are from r²SCAN's energies in the first supercell, counted from HSE06's valence-band top. On N2 it costs 0.32 eV more in mid-gap, and has (+1/0) shallow, about 0.055 eV from the conduction-band bottom by a hydrogen-like model. On N3 it costs 0.33 eV more in mid-gap, and has (+1/0) shallow, about 0.055 eV from the conduction-band bottom by a hydrogen-like model.", "These further numbers aren't settled. A state at a charge of 0 isn't counted, since a carrier is bound less than in r²SCAN with its self-interaction taken out. If it is counted, then by HSE06's own states, at +1, 0 and −1, (+1/0) lies 0.32 eV below the conduction-band bottom, and (0/−1) lies 0.24 eV below the conduction-band bottom.", "No starting structure put a second electron into the first one's distortion, so a state with two may lie lower than any here, which would deepen its level or add one.", "HSE06 often makes so wide a gap too narrow, by a few tenths of an eV or, in the widest, by over 2 eV, so levels may lie further from one edge or both than is given, and one just inside the true gap may be missed."]}, "run_times": {"this_property": ["Our DFT code, r²SCAN single point (16 atoms, 63 k-points): 10 s on 4 vCPUs (AMD EPYC).", "Our DFT code, HSE06 single point (16 atoms, 32 k-points): 27 s on 16 vCPUs (AMD EPYC).", "Our DFT code, r²SCAN single point with band energies (16 atoms, 108 k-points, bands at 4 k-points): 10 s on 4 vCPUs (AMD EPYC).", "Our DFT code, r²SCAN DFPT Γ-point phonons, permittivity and Born charges with their ground state (16 atoms, 63 k-points, 63-point k-mesh for the density and further k-points of its own for the field's response): 34 s on 16 vCPUs (Intel Xeon).", "pydefect, finite-size charge corrections, 50 runs: 1 to 4 s each on 4 vCPUs, summing to 2.0 min.", "Its runs, timed or not, include those on the perfect crystal, and the semilocal search for the defect's structures."]}}